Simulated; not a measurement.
{"material": "ZrO2 with Ti on 6.25% of the cation sites, as a (001) film at 0% biaxial strain", "series": ["Fluorite oxides with 2 Ti on cation sites, in a cell of 32 formula units, as a (001) film at 0% strain: the host changes", "ZrO2 with 2 X on cation sites, in a cell of 32 formula units, as a (001) film at 0% strain: the element X changes", "ZrO2 with n Ti on cation sites, in a cell of 32 formula units, as a (001) film at 0% strain: the number n changes", "ZrO2 with 2 Ti on cation sites, in a cell of 32 formula units, as a (001) film: the strain changes"], "method": "Plane-wave PAW DFT in our DFT code, with static nuclei, in a neutral periodic cell of 32 formula units, Zr30Ti2O64. Structures were searched with the learned potential PET-MAD, which also proposed the steps, and relaxed on r²SCAN+rVV10's forces at the k-point (¼, ¼, ¼). Values in r²SCAN, PBEsol and LDA are each relaxed again in that functional, on its own lattice, and HSE06's are single points on the r²SCAN+rVV10 structures. Energies, gaps and charges are taken on four k-points that include Γ, after a search for lower electronic states, which also tries spin in the main method, and in the others if the gap is narrow. A gap is between the last filled and the first empty level there, a defect's included. The smooth cutoff is centred at 570 eV, or 510 eV in HSE06. The film is a bulk cell with no surfaces, whose plane is held at this strain from the same composition's stress-free polar phase (positive is tensile). It can stretch and shear out of that plane. The polar phase's long axis is a, its polar and spacer layers alternate along b, and its polar axis is c. Space groups are those of the pure oxides. Each phase was tested for a plateau by relaxing its atoms further, towards 0.001 eV/Å, and then its cell if they moved, and any fall of over 0.5 meV per formula unit was kept. The cations are in one fixed quasi-random arrangement. Coordinations are Hoppe's effective ones, with their weighted bond lengths. The search for the tetragonal phase leans against forms in which Hf and Zr lose their eighth bond, and of two searches for a sevenfold phase, one that keeps it whole is preferred to one that half collapses. Each rival phase is clamped to the same plane, in the lowest of the orientations that fit it best. The polar phase has the film's named orientation, and is listed again in its own lowest one, which is the fair match for its rivals. Lattices are in the first one's axes. The orientations that are tried follow the pure phase's shape and symmetry, so with dopants or vacancies an untried one can lie lower. The other methods keep the main one's orientations, which needn't be their lowest, as the functionals differ in how far they favour a denser one. A phase that wasn't found may last in an orientation that fits less well. Two cells' levels are lined up by the mean electrostatic potential at their O atoms. There is no vibrational, surface or interface energy.", "known_errors": ["The checks against measurements give mean differences, for r²SCAN+rVV10 unless another method is named. Our marks were set beforehand. A value's is in brackets, and changes between compositions or stresses have to be within 50% of their size, with 80% going the right way.", "The polar phase's lattice constants, against measured ones of HfO2 with Ce, Y or Zr and of ZrO2: 0.6% off on 16 values (mark 1%). This met our marks.", "The HSE06 gap, against a film of Hf0.5Zr0.5O2: 6% too high on 1 value (mark 10%). This met our marks.", "The tetragonal phase's energy over the monoclinic's at 0 K, against the heats of that change in hot HfO2 and ZrO2: 28% too high on 2 values (mark 30%); the change is 98% off. This missed our marks.", "Whether the dopants with which one lab found a high remanent polarisation (Y, La, Sr, Ba, Nd, Sm and Er) favour polar over monoclinic HfO2, at 6.25%, more than those with a low one (Al, Ga, In, Mg, Co and Ni): 42 of 42 pairs go the right way. This met our marks. The order within either group wasn't tested.", "Which way HfO2's phases move with more Y, Sr, Ba, Mg or Ce, against experiment: 5 of 6 go the right way. This met our marks. The wrong one is Mg's.", "Other dopants weren't checked, nor the effects of vacancies or strain.", "VASP's r²SCAN+rVV10 differs by 6% on 23 energies (of 36 meV per formula unit on average).", "In undoped crystals, on 33 energies (of 47 meV per formula unit on average), the differences from the RPA are 6% for r²SCAN+rVV10, 33% for r²SCAN, 13% for PBEsol, 35% for LDA and 50% for HSE06.", "A doped cell's stress-free phases are searched twice, the second time harder. So a lower form may remain.", "Another quasi-random arrangement of the dopants changed 84 energies between phases by 24% on average, and 28 meV per formula unit at most."], "energy_over_the_polar_phase_meV_per_formula_unit": {"monoclinic (P2₁/c)": {"r²SCAN+rVV10": -31.9, "r²SCAN": -42.8, "PBEsol": -49.7, "LDA": -38.8, "HSE06": -52.4, "methods_agree_on_the_sign": "yes"}, "antipolar orthorhombic (Pbca)": {"r²SCAN+rVV10": -8.9, "r²SCAN": -2.1, "PBEsol": -7.1, "LDA": -10.7, "HSE06": 0.8, "methods_agree_on_the_sign": "too close to tell"}, "tetragonal (P4₂/nmc)": {"r²SCAN+rVV10": 20.4, "r²SCAN": 20.7, "PBEsol": 21.8, "LDA": 16.3, "HSE06": 19.6, "methods_agree_on_the_sign": "yes"}, "best-oriented polar": {"r²SCAN+rVV10": 0.0, "r²SCAN": 0.0, "PBEsol": 0.0, "LDA": 0.0, "HSE06": 0.0, "methods_agree_on_the_sign": "too close to tell"}}, "lowest_of_these": {"r²SCAN+rVV10": "monoclinic", "r²SCAN": "monoclinic", "PBEsol": "monoclinic", "LDA": "monoclinic", "HSE06": "monoclinic"}, "changes": {"from": "ZrO2 with Ti on 6.25% of the cation sites, stress-free", "the monoclinic (P2₁/c) phase's energy over that of the polar phase in the film's named orientation, in meV per formula unit": {"r²SCAN+rVV10": 5.1, "r²SCAN": 9.4, "PBEsol": 6.1, "LDA": 4.4, "HSE06": 11.8, "methods_agree_on_the_sign": "yes"}, "the antipolar orthorhombic (Pbca) phase's energy over that of the polar phase in the film's named orientation, in meV per formula unit": {"r²SCAN+rVV10": 1.4, "r²SCAN": 2.7, "PBEsol": 1.1, "LDA": 0.5, "HSE06": 2.3, "methods_agree_on_the_sign": "too close to tell"}, "the tetragonal (P4₂/nmc) phase's energy over that of the polar phase in the film's named orientation, in meV per formula unit": {"r²SCAN+rVV10": 2.7, "r²SCAN": 1.4, "PBEsol": 2.9, "LDA": 9.1, "HSE06": -0.2, "methods_agree_on_the_sign": "too close to tell"}, "the polar phase's gap, in eV": {"r²SCAN+rVV10": 0.0, "r²SCAN": 0.0, "PBEsol": 0.0, "LDA": -0.01, "HSE06": -0.01, "methods_agree_on_the_sign": "too close to tell"}, "the polar phase's last filled and first empty levels, in eV": {"HSE06": [0.0, 0.0]}}, "phases": {"polar orthorhombic (Pca2₁)": {"search": "PET-MAD relaxed 17 starts, of which 17 kept this phase, and r²SCAN+rVV10 refined 1.", "r²SCAN+rVV10": {"a_b_c_A": [5.264, 5.04, 5.069], "angles_deg": [90.3, 90.0, 90.0], "volume_per_cation_site_A3": 33.62, "by_element": {"Ti": {"coordination": 5.7, "bond_A": 2.004, "bader_charge_e": 2.35}, "Zr": {"coordination": 6.7, "bond_A": 2.143, "bader_charge_e": 2.69}, "O": {"coordination": 3.3, "bond_A": 2.131, "bader_charge_e": -1.33}}, "mean_anion_shifts_from_fluorite_A": {"tetragonal_along_a": 0.365, "polar_along_c": 0.279, "antipolar_along_c": 0.276}, "mean_stress_in_the_plane_GPa": -0.1, "rms_shift_from_the_pure_phase_A": 0.06}, "r²SCAN": {"a_b_c_A": [5.288, 5.053, 5.085], "angles_deg": [90.4, 90.0, 90.0]}, "PBEsol": {"a_b_c_A": [5.249, 5.03, 5.056], "angles_deg": [90.3, 90.0, 90.0]}, "LDA": {"a_b_c_A": [5.201, 4.995, 5.014], "angles_deg": [90.2, 90.0, 90.0]}, "gap_eV": {"r²SCAN+rVV10": 3.42, "r²SCAN": 3.43, "PBEsol": 3.03, "LDA": 3.04, "HSE06": 4.68}}, "monoclinic (P2₁/c)": {"search": "PET-MAD relaxed 19 starts, of which 19 kept this phase, and r²SCAN+rVV10 refined 2.", "r²SCAN+rVV10": {"a_b_c_A": [5.264, 5.04, 5.252], "angles_deg": [98.6, 90.0, 90.0], "volume_per_cation_site_A3": 34.45, "by_element": {"Ti": {"coordination": 5.8, "bond_A": 2.016, "bader_charge_e": 2.35}, "Zr": {"coordination": 6.7, "bond_A": 2.14, "bader_charge_e": 2.68}, "O": {"coordination": 3.4, "bond_A": 2.131, "bader_charge_e": -1.33}}, "mean_stress_in_the_plane_GPa": -0.2}, "r²SCAN": {"a_b_c_A": [5.288, 5.053, 5.286], "angles_deg": [98.8, 90.0, 90.0]}, "PBEsol": {"a_b_c_A": [5.249, 5.03, 5.266], "angles_deg": [99.0, 90.0, 90.0]}, "LDA": {"a_b_c_A": [5.201, 4.995, 5.215], "angles_deg": [98.9, 90.0, 90.0]}, "gap_eV": {"r²SCAN+rVV10": 3.5, "r²SCAN": 3.47, "PBEsol": 3.08, "LDA": 3.11, "HSE06": 4.74}, "last_filled_and_first_empty_levels'_shifts_from_the_polar_phase_eV": {"HSE06": [-0.08, -0.02]}}, "antipolar orthorhombic (Pbca)": {"search": "PET-MAD relaxed 18 starts, of which 18 kept this phase, and r²SCAN+rVV10 refined 2.", "r²SCAN+rVV10": {"a_b_c_A": [5.264, 5.04, 5.011], "volume_per_cation_site_A3": 33.24, "by_element": {"Ti": {"coordination": 6.4, "bond_A": 2.045, "bader_charge_e": 2.36}, "Zr": {"coordination": 6.8, "bond_A": 2.147, "bader_charge_e": 2.69}, "O": {"coordination": 3.4, "bond_A": 2.136, "bader_charge_e": -1.33}}, "mean_stress_in_the_plane_GPa": -0.2}, "r²SCAN": {"a_b_c_A": [5.288, 5.053, 5.019]}, "PBEsol": {"a_b_c_A": [5.249, 5.03, 5.002]}, "LDA": {"a_b_c_A": [5.201, 4.995, 4.968]}, "gap_eV": {"r²SCAN+rVV10": 3.42, "r²SCAN": 3.39, "PBEsol": 3.03, "LDA": 3.07, "HSE06": 4.66}, "last_filled_and_first_empty_levels'_shifts_from_the_polar_phase_eV": {"HSE06": [-0.12, -0.14]}}, "tetragonal (P4₂/nmc)": {"search": "PET-MAD relaxed 17 starts, of which 17 kept this phase, and r²SCAN+rVV10 refined 1.", "r²SCAN+rVV10": {"a_b_c_A": [5.264, 5.04, 5.074], "angles_deg": [90.9, 89.0, 90.0], "volume_per_cation_site_A3": 33.65, "by_element": {"Ti": {"coordination": 4.4, "bond_A": 1.901, "bader_charge_e": 2.34}, "Zr": {"coordination": 6.4, "bond_A": 2.139, "bader_charge_e": 2.69}, "O": {"coordination": 3.1, "bond_A": 2.12, "bader_charge_e": -1.34}}, "mean_stress_in_the_plane_GPa": -0.1, "rms_shift_from_the_pure_phase_A": 0.15, "share_of_Hf_and_Zr_with_eight_bonds_of_those_that_vacancies_allow": 0.87}, "r²SCAN": {"a_b_c_A": [5.288, 5.053, 5.087], "angles_deg": [90.9, 88.5, 90.0]}, "PBEsol": {"a_b_c_A": [5.249, 5.03, 5.063], "angles_deg": [90.9, 88.7, 90.0]}, "LDA": {"a_b_c_A": [5.201, 4.995, 5.018], "angles_deg": [90.7, 89.2, 90.0]}, "gap_eV": {"r²SCAN+rVV10": 3.89, "r²SCAN": 3.91, "PBEsol": 3.47, "LDA": 3.45, "HSE06": 5.17}, "last_filled_and_first_empty_levels'_shifts_from_the_polar_phase_eV": {"HSE06": [-0.16, 0.33]}}, "best-oriented polar": {"search": "PET-MAD relaxed 18 starts, of which 18 kept this phase, and r²SCAN+rVV10 refined 2.", "r²SCAN+rVV10": {"a_b_c_A": [5.264, 5.04, 5.069], "angles_deg": [90.3, 90.0, 90.0], "volume_per_cation_site_A3": 33.62, "by_element": {"Ti": {"coordination": 5.7, "bond_A": 2.004, "bader_charge_e": 2.35}, "Zr": {"coordination": 6.7, "bond_A": 2.143, "bader_charge_e": 2.69}, "O": {"coordination": 3.3, "bond_A": 2.131, "bader_charge_e": -1.33}}, "mean_stress_in_the_plane_GPa": -0.1}, "r²SCAN": {"a_b_c_A": [5.288, 5.053, 5.085], "angles_deg": [90.4, 90.0, 90.0]}, "PBEsol": {"a_b_c_A": [5.249, 5.03, 5.056], "angles_deg": [90.3, 90.0, 90.0]}, "LDA": {"a_b_c_A": [5.201, 4.995, 5.014], "angles_deg": [90.2, 90.0, 90.0]}, "gap_eV": {"r²SCAN+rVV10": 3.42, "r²SCAN": 3.43, "PBEsol": 3.03, "LDA": 3.04, "HSE06": 4.68}, "last_filled_and_first_empty_levels'_shifts_from_the_polar_phase_eV": {"HSE06": [0.0, 0.0]}}, "non-polar orthorhombic (Pbcn)": {"not_found": "It wasn't found without stress, so it wasn't tried as a film."}}, "r²SCAN+rVV10_structure_of_the_polar_phase": {"cell_A": [[10.528, 0.0, 0.0], [0.0, 10.081, 0.0], [-0.005, -0.051, 10.137]], "fractional_positions": {"Ti": "0.0212 0.0028 0.0023; 0.2288 0.5018 0.2549", "Zr": "0.0158 0.0088 0.4999; 0.9860 0.2385 0.2464; 0.9843 0.2400 0.7520; 0.0181 0.5094 0.0033; 0.0140 0.5075 0.4989; 0.9880 0.7425 0.2514; 0.9852 0.7433 0.7500; 0.2346 0.0100 0.2484; 0.2330 0.0067 0.7535; 0.2625 0.2436 0.0009; 0.2647 0.2416 0.5006; 0.2333 0.5095 0.7484; 0.2664 0.7402 0.0026; 0.2637 0.7382 0.4952; 0.5137 0.0104 0.0005; 0.5143 0.0081 0.4995; 0.4866 0.2452 0.2524; 0.4838 0.2431 0.7498; 0.5155 0.5104 0.9984; 0.5147 0.5085 0.4984; 0.4843 0.7400 0.2485; 0.4830 0.7423 0.7478; 0.7356 0.0083 0.2475; 0.7342 0.0105 0.7496; 0.7669 0.2406 0.9979; 0.7661 0.2416 0.4989; 0.7366 0.5081 0.2491; 0.7352 0.5102 0.7509; 0.7653 0.7459 0.0022; 0.7645 0.7422 0.4999", "O": "0.1358 0.1451 0.1272; 0.1160 0.1442 0.3770; 0.1350 0.1440 0.6288; 0.1081 0.1375 0.8823; 0.0706 0.4108 0.1836; 0.1858 0.4113 0.4228; 0.0674 0.4083 0.6764; 0.1819 0.4083 0.9257; 0.1434 0.6365 0.1325; 0.1145 0.6411 0.3762; 0.1326 0.6453 0.6264; 0.1150 0.6472 0.8794; 0.0656 0.9103 0.1704; 0.1806 0.9065 0.4237; 0.0661 0.9099 0.6786; 0.1802 0.9125 0.9361; 0.3849 0.1148 0.1270; 0.3650 0.1053 0.3760; 0.3835 0.1059 0.6264; 0.3619 0.1094 0.8769; 0.3135 0.3558 0.1861; 0.4352 0.3369 0.4345; 0.3164 0.3419 0.6794; 0.4321 0.3414 0.9323; 0.3896 0.6117 0.1206; 0.3597 0.5999 0.3668; 0.3825 0.6061 0.6211; 0.3651 0.6067 0.8726; 0.3184 0.8444 0.1786; 0.4323 0.8367 0.4307; 0.3139 0.8400 0.6788; 0.4306 0.8439 0.9267; 0.6367 0.1448 0.1253; 0.6157 0.1438 0.3745; 0.6336 0.1453 0.6247; 0.6126 0.1443 0.8754; 0.5673 0.4108 0.1802; 0.6835 0.4093 0.4287; 0.5660 0.4119 0.6810; 0.6849 0.4108 0.9296; 0.6384 0.6438 0.1250; 0.6147 0.6433 0.3746; 0.6337 0.6443 0.6247; 0.6151 0.6469 0.8752; 0.5661 0.9100 0.1786; 0.6832 0.9105 0.4300; 0.5655 0.9103 0.6792; 0.6830 0.9120 0.9312; 0.8913 0.1003 0.1174; 0.8668 0.1056 0.3718; 0.8839 0.1063 0.6231; 0.8622 0.1108 0.8714; 0.8196 0.3386 0.1792; 0.9341 0.3393 0.4283; 0.8170 0.3416 0.6792; 0.9337 0.3447 0.9296; 0.8887 0.6079 0.1269; 0.8652 0.6063 0.3760; 0.8844 0.6068 0.6263; 0.8664 0.6143 0.8775; 0.8162 0.8378 0.1846; 0.9336 0.8402 0.4308; 0.8165 0.8405 0.6824; 0.9367 0.8568 0.9347"}}, "run_times": ["one phase's search with PET-MAD, and its r²SCAN+rVV10 relaxations in our DFT code, 5 runs (96 atoms): 165 to 305 s each on 4 vCPUs (AMD EPYC).", "one phase's search with PET-MAD, and its r²SCAN+rVV10 relaxations in our DFT code, 5 runs (96 atoms): 132 to 259 s each on 8 vCPUs (AMD EPYC).", "tighter r²SCAN+rVV10 relaxations of the phases in our DFT code, 6 runs (96 atoms): 83 to 166 s each on 8 vCPUs (Intel Xeon).", "one phase's r²SCAN+rVV10 relaxations in our DFT code as a clamped film, with starts and steps from PET-MAD, 5 runs (96 atoms): 137 to 336 s each on 8 vCPUs (AMD EPYC, Intel Xeon).", "r²SCAN+rVV10 single points in our DFT code, with a search for lower electronic states and Bader charges (96 atoms): 4,077 s on 8 vCPUs (Intel Xeon).", "the phases, bands and saddle relaxed again in r²SCAN, in our DFT code, with steps from PET-MAD (96 atoms): 2,177 s on 8 vCPUs (Intel Xeon).", "tighter r²SCAN relaxations of the phases in our DFT code (96 atoms): 1,112 s on 8 vCPUs (Intel Xeon).", "r²SCAN single points in our DFT code, with a search for lower electronic states (96 atoms): 781 s on 8 vCPUs (Intel Xeon).", "the phases, bands and saddle relaxed again in PBEsol, in our DFT code, with steps from PET-MAD (96 atoms): 1,150 s on 8 vCPUs (Intel Xeon).", "tighter PBEsol relaxations of the phases in our DFT code (96 atoms): 459 s on 8 vCPUs (Intel Xeon).", "PBEsol single points in our DFT code, with a search for lower electronic states (96 atoms): 219 s on 8 vCPUs (Intel Xeon).", "the phases, bands and saddle relaxed again in LDA, in our DFT code, with steps from PET-MAD (96 atoms): 3,605 s on 8 vCPUs (Intel Xeon).", "tighter LDA relaxations of the phases in our DFT code (96 atoms): 189 s on 8 vCPUs (AMD EPYC).", "LDA single points in our DFT code, with a search for lower electronic states (96 atoms): 171 s on 8 vCPUs (AMD EPYC).", "HSE06 single points in our DFT code, with a search for lower electronic states (96 atoms): 2,338 s on 16 vCPUs (Intel Xeon)."]}